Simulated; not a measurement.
{"formula": "KCuC2", "space_group": "P4_2/mmc", "property": "large polarons", "method": {"name": "r²SCAN, by Fröhlich's model and Feynman's solution of it, from the band masses, the Born charges and the vibrations at Γ", "program": "dft", "known_error": "In our tests on six simple semiconductors and halides, the electrons' coupling lay within 20% of the value that follows from measurements in five (listed by Devreese, arXiv:cond-mat/0004497) and was half of it in CuCl (whose measured phonon we took from memory), and holes, edges of d or f bands and compounds of Pb, Bi or Po weren't tested."}, "notes": ["Masses are in electron masses, at the polar phonons' energy from each band edge, and α is the Fröhlich coupling. The model leaves out short-range forces, which can trap a carrier whatever its α.", "The remaining notes are on the crystal's structure and ground state.", "In an intermetallic compound, boride, carbide or silicide of a transition metal, the gap in r²SCAN can be too wide as well as too narrow."], "structure": {"cell": {"a": 4.879, "c": 7.565}, "sites": [["K", "2e", 0, 0, 0.25], ["Cu", "2b", 0.5, 0.5, 0], ["C", "4k", 0.1276, 0.5, 0.5]], "relaxed_in": "r²SCAN", "starting_structure": "a measured one from the Crystallography Open Database"}, "values": {"electron_frohlich_coupling": 1.94, "electron_polaron_binding_meV": 35, "electron_polaron_mass_m_e": 0.56, "hole_frohlich_coupling": null, "hole_polaron_binding_meV": null, "hole_polaron_mass_m_e": null, "mean_longitudinal_polar_phonon_meV": 18}, "ground_state": {"method": "r²SCAN", "program": "dft", "energy_above_hull_meV_per_atom": 261, "magnetic_order": "none"}, "notes_on_the_results": {"notes": ["ε∞ is 3.83 and ε₀ is 6.45, and 1/ε∞ − 1/ε₀, as a mean over directions, is 0.108. The longitudinal polar modes that screen most lie between 6 and 38 meV. One mean stands for them only roughly.", "Electrons, at M: the conductivity mass is 0.39, and α uses ⟨√m⟩² = 0.39. Summed over the polar modes, α is 1.94, and with a mean phonon of 18 meV the length √(ħ/2mω) is 23.6 Å. The polaron is bound by 35.3 meV, and its mass is 0.56.", "Holes, at M: their bands are flat in some direction, so they have no mass, and the model doesn't apply."]}, "run_times": {"this_property": ["r²SCAN DFPT Γ-point phonons, permittivity and Born charges with their ground state (8 atoms, 96 k-points, 320-point k-mesh for the density and further k-points of its own for the field's response): 34 s on 16 vCPUs (Intel Xeon).", "r²SCAN single point with band energies, 3 runs (8 atoms, 75 k-points): from 8 s (bands at 10 k-points) to 18 s (bands at 49 k-points) on 4 vCPUs (Intel Xeon), summing to 35 s.", "Together these used 11 vCPU-minutes."]}}